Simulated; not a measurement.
{"formula": "SrCu2Ga", "space_group": "P6_3/mmc", "property": "relaxed structure and formation energy", "method": {"name": "r²SCAN", "program": "dft", "known_error": "On alloys and other crystals with few anions or none in our tests, it missed measured formation enthalpies by 0.05 eV per atom and volumes by 1.5% on average. Its competing phases and elements may have used any of our builds. Put on one zero, their energies agreed within 0.13 meV per atom in nine of ten, but about one magnetic run in fifty ended in another state."}, "notes": ["A learned potential took the relaxation's first steps, and DFT finished it. No distortion of lower symmetry was looked for, except any that an order of spins or orbitals brings, so the crystal may be unstable against one.", "The hull is built from a list of measured and predicted phases of these elements, in the same method. Most of those were relaxed by a learned potential and then loosely by DFT, which in a few left the potential's cell as it was.", "In our tests the cohesive energies of 22 transition metals missed by 0.4 eV per atom on average, and a compound carries its elements' errors in proportion.", "The states at the Fermi level are averaged over about 0.1 eV.", "The formation energy is relative to fcc Sr (ferromagnetic in r²SCAN, unlike the real metal; the moments lower that metal by about 8 meV per Sr atom), fcc Cu and α-Ga."], "values": {"formation_energy_eV_per_atom": -0.281, "energy_above_hull_meV_per_atom": 0, "cohesive_energy_eV_per_atom": 3.39, "band_gap_eV": 0.0, "states_at_fermi_level_per_eV_per_atom": 0.39, "unenhanced_sommerfeld_coefficient_mJ_per_K2_per_mol_of_atoms": 0.92, "density_g_per_cm3": 5.7, "volume_Å3_per_atom": 20.72, "magnetic_order": "none", "dimensions_of_bonding": 3, "is_polar": false, "nearest_neighbours_Å": {"Cu–Ga": 2.47, "Sr–Cu": 3.01}, "neighbours": {"Sr": "8 Cu (2 at 3.01 and 6 at 3.37 Å) and 6 Ga at 3.62 Å", "Cu": "3 Ga at 2.47 Å, 3 Cu at 2.54 Å and 4 Sr (1 at 3.01 and 3 at 3.37 Å)", "Ga": "6 Cu at 2.47 Å and 6 Sr at 3.62 Å [distorted icosahedron]"}, "lowest_mixture_of_other_formulas": [{"formula": "SrCu13", "space_group": "Fm-3c", "share_of_atoms": 0.538, "formation_energy_eV_per_atom": -0.031, "structure_is_by_analogy": true}, {"formula": "Sr8Ga7", "space_group": "P2_13", "share_of_atoms": 0.288, "formation_energy_eV_per_atom": -0.481, "structure_is_from": "the Materials Project"}, {"formula": "SrGa2", "space_group": "P6/mmm", "share_of_atoms": 0.173, "formation_energy_eV_per_atom": -0.602, "structure_is_from": "the Materials Project"}], "energy_above_that_mixture_meV_per_atom": -21}, "measured": ["Measured on SrGaCu2 (R-3m): volume 20.96 Å³/atom (diffraction)."], "structure": {"cell": {"a": 4.237, "c": 10.663}, "sites": [["Sr", "2c", "1/3", "2/3", 0.25], ["Cu", "4f", "1/3", "2/3", 0.5324], ["Ga", "2a", 0, 0, 0]], "relaxed_in": "r²SCAN", "before_relaxation": {"source": "a calculated one from the Alexandria database", "space_group": "P6_3/mmc", "cell": {"a": 4.281, "c": 10.746}, "sites": [["Sr", "2c", "1/3", "2/3", 0.25], ["Cu", "4f", "1/3", "2/3", 0.5347], ["Ga", "2a", 0, 0, 0]]}}, "notes_on_the_results": {"notes": ["Another structure of this formula, a measured one (COD 1524375) in space group R-3m, lies 2 meV per atom above the crystal, which counts as a tie, and has nearly the same volume.", "No lower state came from starting with parallel spins."]}, "run_times": {"relaxation_and_ground_state": ["The learned potential PET-MAD, first guess at the structure, which DFT may not use (8 atoms): 13 s on 4 vCPUs (AMD EPYC).", "r²SCAN single point, 5 runs (8 atoms): from 9 s (81 k-points, spin-polarised) to 18 s (324 k-points, spin-polarised, light settings) on 4 vCPUs (AMD EPYC), summing to 64 s.", "r²SCAN relaxation (8 atoms, 324 k-points, 5 steps): 17 s on 4 vCPUs (AMD EPYC).", "r²SCAN relaxation (8 atoms, 720 k-points, 4 steps): 9 s on 16 vCPUs (AMD EPYC).", "r²SCAN single point with band energies (8 atoms, 324 k-points, bands at 138 k-points): 27 s on 4 vCPUs (AMD EPYC).", "Together these used 10 vCPU-minutes."]}}